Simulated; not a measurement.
{"formula": "SrLa2Rh", "space_group": "P6_3/mmc", "property": "Bader charges", "method": {"name": "r²SCAN, with Bader's analysis of the density", "program": "our DFT code", "known_error": "In our tests on over 100 crystals, our DFT code's and VASP's mean charges of an element differed by 0.01 e in the median, and by about 0.3 e at most, in perchlorates, where our DFT code's match a calculation with all the electrons."}, "notes": ["A Bader charge is not an oxidation state: in a salt it's usually smaller, and in an alloy it also counts how the atoms share the space.", "Our own script averages the atoms' charges, and gives any maximum of the density on a bond between two like atoms of a non-metal or metalloid to those atoms.", "Electrons between the atoms, as in an electride, count as an atom's unless the density has a maximum there.", "The remaining notes are on the crystal's structure and ground state.", "r²SCAN can give a metal moments that are too large, or that the real one lacks, and can choose the wrong order."], "values": {"mean_charges_e": {"Sr": 0.25, "La": 0.86, "Rh": -1.87}, "mean_basin_volumes_Å3": {"Sr": 48.8, "La": 36.9, "Rh": 32.9}, "electrons_outside_the_atoms_per_formula_unit": null}, "structure": {"cell": {"a": 4.201, "c": 20.623}, "sites": [["Sr", "2c", "1/3", "2/3", 0.25], ["La", "4f", "1/3", "2/3", 0.5742], ["Rh", "2a", 0, 0, 0]], "relaxed_in": "r²SCAN", "starting_structure": "a calculated one from the Alexandria database"}, "ground_state": {"method": "r²SCAN", "program": "our DFT code", "energy_above_hull_meV_per_atom": null, "magnetic_order": "ferromagnetic", "kind_of_order_is_decided_in_this_method": false}, "notes_on_the_results": {"notes": ["The density has maxima away from the nuclei, whose electrons belong to no atom.", "Some maxima of the density away from the nuclei are so faint that a small change of the density could remove them, so we give no value for the electrons outside the atoms. Summed over a formula unit's atoms, the charges equal the number of those electrons, so the mean charges share that doubt."]}, "run_times": {"this_property": ["Our DFT code, r²SCAN single point with Bader charges (8 atoms, 432 k-points, spin-polarised): 71 s on 16 vCPUs (Intel Xeon)."]}}